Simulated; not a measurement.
{"formula": "Y6Ru5Ag", "space_group": "Immm", "property": "Mössbauer parameters", "of": {"nucleus": "99Ru"}, "method": {"name": "r²SCAN", "program": "dft", "known_error": "In our tests its isomer shifts missed 11 measured ones by 0.06 mm/s on average, of a range of 1.9."}, "notes": ["The parameters are for atoms at rest. Velocities are for the γ ray of 89.4 keV. The coupling is eQVzz, for the excited level's tabulated quadrupole moment Q of +231 mb (Stone, IAEA, INDC(NDS)-0833, 2021). A site's number counts its element's sites in the structure's order.", "The isomer shift is against Ru metal, from the density at the nucleus by a straight line that is fitted to the measured shifts of 11 sites. Four of those are complex ions, which we calculated in salts of our own choice. We haven't compared this nucleus's calculated couplings with measured ones.", "Where the asymmetry is near 1, the signs and Vzz's axis say little."], "structure": {"cell": {"a": 4.85, "b": 6.883, "c": 14.465}, "sites": [["Y", "4g", 0, 0.2386, 0], ["Y", "8l", 0, 0.256, 0.3291], ["Ru", "2b", 0, 0.5, 0.5], ["Ru", "4i", 0, 0, 0.1661], ["Ru", "4j", 0.5, 0, 0.3348], ["Ag", "2c", 0.5, 0.5, 0]], "relaxed_in": "r²SCAN", "starting_structure": "a guess, made by putting other elements into another crystal's structure, and relaxing or resizing it with learned potentials"}, "values": {"sites": {"Ru1": {"isomer_shift_mm_per_s": -0.14, "quadrupole_coupling_mm_per_s": 0.45, "Vzz_1e21_V_per_m2": 5.77, "asymmetry": 0.24, "Vzz_axis": "along b"}, "Ru2": {"isomer_shift_mm_per_s": -0.2, "quadrupole_coupling_mm_per_s": 0.06, "Vzz_1e21_V_per_m2": 0.73, "asymmetry": 0.07, "Vzz_axis": "along c"}, "Ru3": {"isomer_shift_mm_per_s": -0.17, "quadrupole_coupling_mm_per_s": -0.18, "Vzz_1e21_V_per_m2": -2.26, "asymmetry": 0.87, "Vzz_axis": "along b"}}, "mean_isomer_shift_mm_per_s": -0.18}, "ground_state": {"method": "r²SCAN", "program": "dft", "energy_above_hull_meV_per_atom": 21, "magnetic_order": "none"}, "notes_on_the_results": {"notes": ["At Ru2, a coarser mesh of k-points changes the quadrupole coupling by 0.01 mm/s.", "At Ru3, a coarser mesh of k-points changes the quadrupole coupling by 0.01 mm/s.", "By Löwdin's projections, Ru1's d orbitals hold 7.60 electrons, and dxy + dx²−y² − (dxz + dyz)/2 − dz² is −0.07, with z along the axis of Vzz; Ru2's d orbitals hold 7.55 electrons, and dxy + dx²−y² − (dxz + dyz)/2 − dz² is +0.01, with z along the axis of Vzz; Ru3's d orbitals hold 7.61 electrons, and dxy + dx²−y² − (dxz + dyz)/2 − dz² is +0.02, with z along the axis of Vzz. These counts move charge from anions to cations, so they compare only between sites with like neighbours, and to about 0.03 electron. A positive imbalance makes Vzz more positive, but uneven p orbitals, which aren't counted, often outweigh it."]}, "run_times": {"this_property": ["r²SCAN single point with electric field gradients, 2 runs (12 atoms): 13 s (432 k-points) and 21 s (960 k-points) on 16 vCPUs (AMD EPYC).", "r²SCAN single point (12 atoms, 432 k-points): 16 s on 16 vCPUs (AMD EPYC).", "Together these used 13 vCPU-minutes."]}}